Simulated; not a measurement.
{"formula": "YPdPt2Si2", "space_group": "P-3m1", "property": "orbital make-up of the electronic states", "method": {"name": "r²SCAN, with Löwdin's projections of the states", "program": "our DFT code", "known_error": "In our tests on 61 crystals, our DFT code and VASP agreed within 0.05 eV on a centre and 1 point on a share nine times in ten, but another choice of orbitals often changes a share by 10 to 60% of itself, and typically moves a centre by 0.1 eV, or by 0.3 for an early metal's d and 0.7 for a metal's p."}, "notes": ["Our DFT code projects the states on free atoms' orbitals, made orthogonal by Löwdin's method, and our own script averages over energy, so counts and shares are approximate.", "A shell's centre is the mean energy of the middle 80% of its filled states, over all its element's atoms, and its marks are the means around their 10% and 90% points. Its count includes its share of the bonds, so a formally empty shell has one too.", "Energies are from the Fermi level, and states are counted down to −12 eV, or −17 for Y 4d and Si 3p. A shell may have gaps between its marks, so its centre is a mean and needn't be a level. Weight in a distant band can pull a mark far out, and the centre too.", "Densities of states are of both spins, and are converged to about 5%, except beside narrow peaks and in dips. Those at the Fermi level are averaged over about 0.1 eV, so beside a steep edge they take in its tail.", "The rest of the states lies in shells that aren't named, such as most elements' outer s, or in no orbital, as between the atoms. Most metals' empty p shells aren't projected on, so their neighbours' counts and shares take in part of that weight.", "The d shell of Y is wide enough to take in part of the neighbours' states, so its weight in the filled states and at the Fermi level can be too high.", "These states are calculated without spin–orbit coupling, which would split Pt 5d."], "structure": {"cell": {"a": 4.156, "c": 6.78}, "sites": [["Y", "1a", 0, 0, 0], ["Pd", "1b", 0, 0, 0.5], ["Pt", "2d", "1/3", "2/3", 0.289], ["Si", "2d", "1/3", "2/3", 0.6849]], "relaxed_in": "r²SCAN", "starting_structure": "a calculated one from the Alexandria database"}, "values": {"filled_shells": {"Y 4d": {"electrons_per_atom": 2.0, "centre_eV": -3.01, "lower_mark_eV": -7.5, "upper_mark_eV": -0.6}, "Pd 4d": {"electrons_per_atom": 9.3, "centre_eV": -3.92, "lower_mark_eV": -6.6, "upper_mark_eV": -2.2}, "Pt 5d": {"electrons_per_atom": 8.9, "centre_eV": -4.59, "lower_mark_eV": -6.7, "upper_mark_eV": -2.6}, "Si 3p": {"electrons_per_atom": 2.9, "centre_eV": -4.55, "lower_mark_eV": -7.5, "upper_mark_eV": -1.0}}, "states_at_the_fermi_level_per_eV_per_atom": 0.3, "mean_states_per_eV_per_atom_in_ranges_from_the_fermi_level": {"−1.5 to 0 eV": 0.33, "−0.3 to 0 eV": 0.19, "0 to 0.3 eV": 0.41, "0 to 1.5 eV": 0.43}, "shares_at_the_fermi_level_percent": {"Si 3p": 27, "Pt 5d": 26, "Y 4d": 19, "Pd 4d": 14, "the rest": 13}, "states_at_the_fermi_level_per_eV_per_atom_of_its_element": {"Y 4d": 0.35, "Pd 4d": 0.26, "Pt 5d": 0.23, "Si 3p": 0.24}}, "ground_state": {"method": "r²SCAN", "program": "our DFT code", "energy_above_hull_meV_per_atom": 40, "magnetic_order": "none"}, "notes_on_the_results": {"notes": ["Within 1.5 eV of the Fermi level the density of states, per eV and atom and averaged over about 0.1 eV, is highest (0.54) at +0.35 eV. Within 1.5 eV of the Fermi level it is lowest (0.18) at −0.20 eV."]}, "run_times": {"this_property": ["Our DFT code, r²SCAN single point with density of states (6 atoms, 600 k-points, 3,240-point k-mesh for the density of states): 11 s on 16 vCPUs (AMD EPYC)."]}}